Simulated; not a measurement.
{"series": "Reduction of Ru(III) with 1 × L, at a net charge of +1, to Ru(II), with no proton", "what_changes": "the ligand L", "about": "These values are gathered from the members' own records, and the series may have further members that aren't given here. A pair of members is compared in the methods that have both. The methods disagree on it if two put it in opposite orders, each by more than any stated margin, and it's otherwise too close to tell if one is within that margin. Signs are counted likewise. A percentage is null where the mean size is within the margin. Agreement between methods doesn't show that they're right.", "quantities": [{"quantity": "standard potential against the hydrogen electrode, in V, with 12 outer waters", "methods_and_checks": ["Single points in def2-TZVPD and SMD water, with any CCSD(T) in a local approximation (DLPNO) and near its basis limit, on B3LYP-D4's structures and vibrations of the lowest forms that a learned potential proposed, at 25 °C. Any CCSD(T) has ωB97M-V's outer waters. All methods share their arrangements, which scatter by about 6 kJ/mol a solute, so small differences between members may be chance. Against 76 potentials that were measured, or follow from measured constants, ωB97M-V's values with 12 outer waters were 0.20 V off on average (34% of their mean size), with a mean error of +0.12. The other methods' average misses were: PBE0-D3(BJ) 0.19, r²SCAN-D4 0.31, CCSD(T) 0.08 (on 12). Between like-charged cases that differ only in the ion or the ligand, the 104 changes were off by 35% of their measured mean size, and 96% of the 83 of 0.2 V or more had the right sign. Within one oxidation state, the 46 changes were off by 14% of their measured mean size, and 100% of the 35 of 0.2 V or more had the right sign. The check of ωB97M-V, whose marks were 0.3 V, 50% and 85%, was passed."], "members": [{"member": "1-hydroxyethane-1,1-diphosphonate", "note": "[Ru(C₂H₆O₇P₂)(H₂O)₄]⁺ + e⁻ ⇌ [Ru(C₂H₆O₇P₂)(H₂O)₄].", "ωB97M-V": 0.16, "PBE0-D3(BJ)": -0.11, "r²SCAN-D4": -0.38}, {"member": "L-tartrate", "note": "[Ru(C₄H₄O₆)(H₂O)₄]⁺ + e⁻ ⇌ [Ru(C₄H₄O₆)(H₂O)₃] + H₂O. Its record lists a doubt.", "ωB97M-V": -0.01, "PBE0-D3(BJ)": -0.22, "r²SCAN-D4": -0.53}, {"member": "catecholate", "note": "[Ru(C₆H₄O₂)(H₂O)₄]⁺ + e⁻ ⇌ [Ru(C₆H₄O₂)(H₂O)₄].", "ωB97M-V": -0.11, "PBE0-D3(BJ)": -0.24, "r²SCAN-D4": -0.65}, {"member": "malonate", "note": "[Ru(C₃H₂O₄)(H₂O)₄]⁺ + e⁻ ⇌ [Ru(C₃H₂O₄)(H₂O)₄].", "ωB97M-V": 0.04, "PBE0-D3(BJ)": -0.14, "r²SCAN-D4": -0.47}, {"member": "oxalate", "note": "[Ru(C₂O₄)(H₂O)₄]⁺ + e⁻ ⇌ [Ru(C₂O₄)(H₂O)₄].", "ωB97M-V": -0.03, "PBE0-D3(BJ)": -0.24, "r²SCAN-D4": -0.52}, {"member": "sulfate", "note": "[Ru(SO₄)(H₂O)₅]⁺ + e⁻ ⇌ [Ru(SO₄)(H₂O)₅]. Its record lists a doubt.", "ωB97M-V": 0.3, "PBE0-D3(BJ)": 0.1, "r²SCAN-D4": -0.24}], "agreement": {"all methods": {"on_each_member's_sign": {"agree": 1, "disagree": 2, "too_close_to_tell": 3}, "on_each_pair's_order": {"agree": 9, "disagree": 0, "too_close_to_tell": 6}}, "PBE0-D3(BJ) against ωB97M-V": {"on_each_member's_sign": {"agree": 2, "disagree": 1, "too_close_to_tell": 3}, "on_each_pair's_order": {"agree": 10, "disagree": 0, "too_close_to_tell": 5}, "mean_difference": -0.2, "mean_absolute_difference_as_percent_of_the_mean_size": 184.6, "mean_absolute_difference_in_changes_between_members_as_percent_of_their_mean_size": 30.0}, "r²SCAN-D4 against ωB97M-V": {"on_each_member's_sign": {"agree": 1, "disagree": 2, "too_close_to_tell": 3}, "on_each_pair's_order": {"agree": 12, "disagree": 0, "too_close_to_tell": 3}, "mean_difference": -0.523, "mean_absolute_difference_as_percent_of_the_mean_size": 483.1, "mean_absolute_difference_in_changes_between_members_as_percent_of_their_mean_size": 13.5}}}, {"quantity": "standard potential against the hydrogen electrode, in V, with no outer waters", "methods_and_checks": ["Single points in def2-TZVPD and SMD water, with any CCSD(T) in a local approximation (DLPNO) and near its basis limit, on B3LYP-D4's structures and vibrations of the lowest forms that a learned potential proposed, at 25 °C. Each species' form was chosen by ωB97M-V, allowing for outer waters, and so needn't be its lowest without them, or in another method. Against 76 potentials that were measured, or follow from measured constants, ωB97M-V's values with no outer waters were 0.47 V off on average (83% of their mean size), with a mean error of +0.43. The other methods' average misses were: PBE0-D3(BJ) 0.36, r²SCAN-D4 0.27, LC-ωPBE-D3(BJ) 0.44, CCSD(T) 0.29 (on 12). Between like-charged cases that differ only in the ion or the ligand, the 104 changes were off by 29% of their measured mean size, and 99% of the 83 of 0.2 V or more had the right sign. Within one oxidation state, the 46 changes were off by 18% of their measured mean size, and 100% of the 35 of 0.2 V or more had the right sign. The check of ωB97M-V, whose marks were 0.3 V, 50% and 85%, was missed."], "members": [{"member": "1-hydroxyethane-1,1-diphosphonate", "note": "[Ru(C₂H₆O₇P₂)(H₂O)₄]⁺ + e⁻ ⇌ [Ru(C₂H₆O₇P₂)(H₂O)₄].", "ωB97M-V": 0.5, "PBE0-D3(BJ)": 0.07, "r²SCAN-D4": -0.17, "LC-ωPBE-D3(BJ)": 0.13}, {"member": "L-tartrate", "note": "[Ru(C₄H₄O₆)(H₂O)₄]⁺ + e⁻ ⇌ [Ru(C₄H₄O₆)(H₂O)₃] + H₂O. Its record lists a doubt.", "ωB97M-V": 0.4, "PBE0-D3(BJ)": 0.01, "r²SCAN-D4": -0.27, "LC-ωPBE-D3(BJ)": 0.1}, {"member": "catecholate", "note": "[Ru(C₆H₄O₂)(H₂O)₄]⁺ + e⁻ ⇌ [Ru(C₆H₄O₂)(H₂O)₄].", "PBE0-D3(BJ)": -0.46, "r²SCAN-D4": -0.78, "LC-ωPBE-D3(BJ)": -0.32}, {"member": "malonate", "note": "[Ru(C₃H₂O₄)(H₂O)₄]⁺ + e⁻ ⇌ [Ru(C₃H₂O₄)(H₂O)₄].", "ωB97M-V": 0.45, "PBE0-D3(BJ)": 0.09, "r²SCAN-D4": -0.19, "LC-ωPBE-D3(BJ)": 0.14}, {"member": "oxalate", "note": "[Ru(C₂O₄)(H₂O)₄]⁺ + e⁻ ⇌ [Ru(C₂O₄)(H₂O)₄].", "ωB97M-V": 0.47, "PBE0-D3(BJ)": 0.12, "r²SCAN-D4": -0.14, "LC-ωPBE-D3(BJ)": 0.17}, {"member": "sulfate", "note": "[Ru(SO₄)(H₂O)₅]⁺ + e⁻ ⇌ [Ru(SO₄)(H₂O)₅]. Its record lists a doubt.", "ωB97M-V": 0.61, "PBE0-D3(BJ)": 0.22, "r²SCAN-D4": -0.1, "LC-ωPBE-D3(BJ)": 0.31}]}]}